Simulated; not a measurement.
{"formula": "Ca2Ti7O16", "space_group": "R-3", "property": "lattice thermal conductivity", "of": {"temperature_K": 600}, "method": {"name": "the phonons' Boltzmann equation with three-phonon, four-phonon and isotope scattering, and wave-like tunnelling between branches, on forces from r²SCAN", "program": "The DFT code, phono3py 4.13 and FourPhonon 1.3, with our own scripts for the force constants", "known_error": "In our tests near 300 K, some in PBEsol, crystals that were too anharmonic for this method or had imaginary modes came out at 0.3 to 4 times the measured value."}, "notes": ["The crystal is taken as perfectly ordered, and any mixing of its elements on one kind of site, as in a solid solution, would usually lower the conductivity, and greatly if their masses differ widely.", "An element's sites are numbered in the order in which the structure lists them.", "Wavevectors q are in the reciprocal axes of the conventional cell.", "The remaining notes are on the crystal's structure and ground state.", "The gap in r²SCAN is typically 20 to 30% too narrow, by our tests."], "caution": "Some of these results are doubtful; see the notes after them.", "values": {"conductivity_W_per_m_K": null}, "structure": {"cell": {"a": 6.033, "c": 24.752}, "sites": [["Ca", "6c", 0, 0, 0.3327], ["Ti", "3a", 0, 0, 0], ["Ti", "18f", 0.0006, 0.3767, 0.1157], ["O", "6c", 0, 0, 0.2341], ["O", "6c", 0, 0, 0.428], ["O", "18f", 0.0087, 0.7285, 0.9573], ["O", "18f", 0.0186, 0.7327, 0.1367]], "relaxed_in": "r²SCAN", "starting_structure": "a guess, made by putting other elements into another crystal's structure, and relaxing or resizing it with learned potentials"}, "ground_state": {"method": "r²SCAN", "program": "dft", "energy_above_hull_meV_per_atom": 43, "magnetic_order": "none"}, "notes_on_the_results": {"notes": ["The conductivity isn't settled, since at 600 K the calculated widths of its phonons are on average 10.4% of their frequencies, and we trust this perturbation theory only up to 8%. The fitted force constants give no imaginary phonon.", "The solution itself came to 2.41 W/(m K), as a mean over directions. That and the figures below may be far off, and count as no values. In our tests, crystals that were too anharmonic mostly came out at 0.4 to 0.9 times their measured conductivities, but CuI at 4 times. The force constants were fitted to the forces in 56 randomly displaced supercells, with Born charges found by perturbation theory with r²SCAN.", "By direction, the solution came to 2.23 W/(m K) in the plane of a and b, and 2.78 along c.", "The heat capacity is 3.66 MJ/(m³ K). In displacements as large as classical thermal motion's, the cubic forces are 18% of the harmonic ones. The strongest bonds set that figure, which says little of a loosely held atom. Over all the modes, most of which carry little heat, the phonons' widths are on average 10.4% of their frequencies. Four-phonon collisions make 17% of the scattering of those that carry the heat.", "Half of the heat is carried by phonons below 92 cm⁻¹, and nine tenths below 354, in a spectrum that reaches 818. Half is carried by free paths of over 4.9 nm, in modes that hold 0.57% of the heat capacity. Half is carried by phonons that are faster than 4.3 km/s, and half by those that live longer than 0.86 ps. These medians follow whichever modes still carry the heat, so more scattering can raise them.", "By frequency, in steps of 50 cm⁻¹ from zero, the shares of the heat are 15, 36, 21, 7, 5, 3, 3, 3, 2 and 2%, with 4% above 500. By branch, counted from the lowest at each wavevector, the first 6 carry 22, 27, 20, 2, 1 and 1%, and the other 69 together 27%.", "These are the 8 modes with the largest shares of the heat on this mesh of 225 wavevectors, each with its number of equivalent wavevectors, its frequency, speed and lifetime, and their joint share: branch 3 at q = (0, 0, 1/3), ×2, 42 cm⁻¹, 9.3 km/s, 7.6 ps, 6.3%; branch 3 at q = (1/5, 0, 0), ×6, 106 cm⁻¹, 7.5 km/s, 0.86 ps, 5.2%; branch 2 at q = (1/5, 0, 1/3), ×6, 67 cm⁻¹, 4.7 km/s, 1.6 ps, 3.3%; branch 1 at q = (0, 0, 1/3), ×2, 24 cm⁻¹, 5.2 km/s, 12 ps, 3.1%; branch 2 at q = (0, 0, 1/3), ×2, 24 cm⁻¹, 5.2 km/s, 12 ps, 3.1%; branch 2 at q = (0, 1/5, 1/3), ×6, 67 cm⁻¹, 4.7 km/s, 1.4 ps, 3.0%; branch 2 at q = (1/5, 0, 0), ×6, 68 cm⁻¹, 4.5 km/s, 1.3 ps, 2.8%; branch 2 at q = (0, 1/5, 2/3), ×6, 72 cm⁻¹, 4.9 km/s, 1.5 ps, 2.7%. The modes nearest Γ also stand for the longer waves that the mesh misses, so their shares, and those of the lowest frequencies, depend on the mesh. The four-phonon rates are sampled at random, so the lifetime and share of a mode that is scattered mostly that way can be far off.", "It would be 8% higher without four-phonon scattering, the same with one isotope of each element, and the same by relaxation times. Tunnelling between modes gives 65% of it, or 1.6 W/(m K), which is left out of the shares of the heat above. In grains of 100 nm, whose walls scatter every phonon, it is 2.36 W/(m K), or 98% as much. Of the heat in those grains, tunnelling aside, half is carried below 100 cm⁻¹ and nine tenths below 361, and the lowest three branches carry 68%. With the bulk crystal's tunnelling, the conductivity within such a grain is 2.19 W/(m K) along a, 2.19 along b and 2.69 along c. Tunnelling isn't calculated again for the mean values without four-phonon scattering, with one isotope of each element and in grains, but is held at 1.6 W/(m K).", "By the fitted force constants, the lowest optical mode at Γ is 110 cm⁻¹, with 66% of its kinetic energy on Ti (33% on Ti1 and 33% on Ti2) and 24% on O (10% on O4 and 10% on O2); and the lowest mode of the waves that double the cell, at q = (0, 0, 3/2), is 93 cm⁻¹, moving the atoms mostly perpendicular to c, with 62% of its kinetic energy on Ti (62% on Ti2) and 38% on O (22% on O4).", "At 600 K its phonons are strongly damped. Heat then also shifts their frequencies, which is left out, and can change the value by a third or more.", "A separate calculation of its harmonic spectrum, by frozen waves, found no imaginary mode at its own wavevectors."]}, "run_times": {"this_property": ["Drawing of randomly displaced supercells: 4 s on 4 vCPUs (AMD EPYC).", "r²SCAN single point, 54 runs: from 11 s (100 atoms, 4 k-points) to 40 s (125 atoms, 2×2×2 k-mesh) on 16 vCPUs (AMD EPYC), summing to 18 min.", "r²SCAN single point, 6 runs: from 28 s to 29 s (both of those: 75 atoms, 4 k-points) on 4 vCPUs (AMD EPYC), summing to 2.9 min.", "r²SCAN DFPT permittivity and Born charges with their ground state (25 atoms, 49 k-points, further k-points of its own for the field's response): 17 s on 16 vCPUs (AMD EPYC).", "phono3py and FourPhonon, phonon Boltzmann transport with three-phonon scattering and randomly sampled four-phonon processes, after a fit of force constants to given forces (25 atoms, 225 three-phonon q-points): 5.7 min on 16 vCPUs (AMD EPYC).", "Together these used 6.5 vCPU-hours."]}}